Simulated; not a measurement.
{"series": "A molecule breaks one of a surface atom's bonds (the etchant: HF; the proton's relay: none; the surface: Si(110), with one H on each top Si atom; the site: 1; the atom's end groups: (OH); the atom's bonds to the solid: 3; the kind of bond: one to the solid)", "what_changes": "the bond", "about": "These values are gathered from the members' own records, and the series may have further members that aren't given here. A pair of members is compared in the methods that have both. The methods disagree on it if two put it in opposite orders, each by more than any stated margin, and it's otherwise too close to tell if one is within that margin. Signs are counted likewise. A percentage is null where the mean size is within the margin. Agreement between methods doesn't show that they're right.", "quantities": [{"quantity": "the barrier from the lowest earlier minimum on the surface to the saddle, in eV", "methods_and_checks": ["Plane-wave PAW DFT on slabs in VASP 6.6.1, with no zero-point terms. A learned potential proposed the structures, r²SCAN+rVV10 converged them, and any other method is a single point on those. Where 17 saddles from the same search were set against experiments, mostly for small molecules on silicon and metals, r²SCAN+rVV10's energy from the gas was off by 0.38 eV on average (70% of their mean size), and too low in 16. Against seven measured activation energies of eliminations from silanes, halodisilanes and germanes in the gas, r²SCAN+rVV10 with zero-point terms was off by 0.18 eV on average (8%), and missed our mark on the changes between like reactions (0.28 eV off, or about 100% of their mean size). On those molecules ωB97M-V (7%) and CCSD(T) (5%) met our marks. The highest step of one atom's removal didn't predict the measured activation energies of eight whole etches of Si and SiO₂, and missed our mark. Three of those, all by halogens or their atoms, had a stage for which no path to a stable product was found, and the other five were off by 0.8 eV on average (about 80%). These checks, and any counts of repeated searches, are from calculations in our DFT code, another code. The quickest 26 of 28 steps that were searched afresh in both codes had the same sort of outcome, though in one a search found only a part of the path. Their r²SCAN+rVV10 barriers and other energies differed by a mean 0.018 eV (under 2%), and by at most 0.05 eV but for two reaction energies (0.13 and 0.28 eV), whose searches probably found different products. The other 2 weren't compared. RPBE has no dispersion term, so can put a state that dispersion binds, as it does a large adsorbed molecule, far too high. The methods' agreement is therefore also counted without it. A value “on a cluster” is a hybrid's on the slab, corrected to the named method on a cluster that is cut from it, and so isn't independent of that hybrid's."], "members": [{"member": "to *Si (a back bond)", "r²SCAN+rVV10": 1.98, "CCSD(T) on a cluster": 2.26, "HSE06-D3(BJ)": 2.1, "rev-vdW-DF2": 1.91, "RPBE": 2.03, "ωB97M-V on a cluster": 2.11}, {"member": "to *SiH (a chain bond)", "r²SCAN+rVV10": 1.84, "CCSD(T) on a cluster": 2.2, "HSE06-D3(BJ)": 2.05, "rev-vdW-DF2": 1.76, "RPBE": 1.93, "ωB97M-V on a cluster": 2.06}], "agreement": {"margin": 0.03, "all methods but CCSD(T) on a cluster and RPBE and ωB97M-V on a cluster": {"on_each_member's_sign": {"agree": 2, "disagree": 0}, "on_each_pair's_order": {"agree": 1, "disagree": 0}}, "all methods": {"on_each_member's_sign": {"agree": 2, "disagree": 0}, "on_each_pair's_order": {"agree": 1, "disagree": 0}}, "HSE06-D3(BJ) against r²SCAN+rVV10": {"on_each_member's_sign": {"agree": 2, "disagree": 0}, "on_each_pair's_order": {"agree": 1, "disagree": 0}, "mean_difference": 0.165, "mean_absolute_difference_as_percent_of_the_mean_size": 8.6, "mean_absolute_difference_in_changes_between_members_as_percent_of_their_mean_size": 64.3}, "rev-vdW-DF2 against r²SCAN+rVV10": {"on_each_member's_sign": {"agree": 2, "disagree": 0}, "on_each_pair's_order": {"agree": 1, "disagree": 0}, "mean_difference": -0.075, "mean_absolute_difference_as_percent_of_the_mean_size": 3.9, "mean_absolute_difference_in_changes_between_members_as_percent_of_their_mean_size": 7.1}, "CCSD(T) on a cluster against r²SCAN+rVV10": {"on_each_member's_sign": {"agree": 2, "disagree": 0}, "on_each_pair's_order": {"agree": 1, "disagree": 0}, "mean_difference": 0.32, "mean_absolute_difference_as_percent_of_the_mean_size": 16.8, "mean_absolute_difference_in_changes_between_members_as_percent_of_their_mean_size": 57.1}, "RPBE against r²SCAN+rVV10": {"on_each_member's_sign": {"agree": 2, "disagree": 0}, "on_each_pair's_order": {"agree": 1, "disagree": 0}, "mean_difference": 0.07, "mean_absolute_difference_as_percent_of_the_mean_size": 3.7, "mean_absolute_difference_in_changes_between_members_as_percent_of_their_mean_size": 28.6}, "ωB97M-V on a cluster against r²SCAN+rVV10": {"on_each_member's_sign": {"agree": 2, "disagree": 0}, "on_each_pair's_order": {"agree": 1, "disagree": 0}, "mean_difference": 0.175, "mean_absolute_difference_as_percent_of_the_mean_size": 9.2, "mean_absolute_difference_in_changes_between_members_as_percent_of_their_mean_size": 64.3}}}, {"quantity": "the largest rise on the whole way from the reactants to the products, any desorption included, in eV", "methods_and_checks": ["Plane-wave PAW DFT on slabs in VASP 6.6.1, with no zero-point terms. A learned potential proposed the structures, r²SCAN+rVV10 converged them, and any other method is a single point on those. Where 17 saddles from the same search were set against experiments, mostly for small molecules on silicon and metals, r²SCAN+rVV10's energy from the gas was off by 0.38 eV on average (70% of their mean size), and too low in 16. Against seven measured activation energies of eliminations from silanes, halodisilanes and germanes in the gas, r²SCAN+rVV10 with zero-point terms was off by 0.18 eV on average (8%), and missed our mark on the changes between like reactions (0.28 eV off, or about 100% of their mean size). On those molecules ωB97M-V (7%) and CCSD(T) (5%) met our marks. The highest step of one atom's removal didn't predict the measured activation energies of eight whole etches of Si and SiO₂, and missed our mark. Three of those, all by halogens or their atoms, had a stage for which no path to a stable product was found, and the other five were off by 0.8 eV on average (about 80%). These checks, and any counts of repeated searches, are from calculations in our DFT code, another code. The quickest 26 of 28 steps that were searched afresh in both codes had the same sort of outcome, though in one a search found only a part of the path. Their r²SCAN+rVV10 barriers and other energies differed by a mean 0.018 eV (under 2%), and by at most 0.05 eV but for two reaction energies (0.13 and 0.28 eV), whose searches probably found different products. The other 2 weren't compared. RPBE has no dispersion term, so can put a state that dispersion binds, as it does a large adsorbed molecule, far too high. The methods' agreement is therefore also counted without it. A value “on a cluster” is a hybrid's on the slab, corrected to the named method on a cluster that is cut from it, and so isn't independent of that hybrid's."], "members": [{"member": "to *Si (a back bond)", "r²SCAN+rVV10": 1.98, "CCSD(T) on a cluster": 2.26, "HSE06-D3(BJ)": 2.1, "rev-vdW-DF2": 1.91, "RPBE": 2.03, "ωB97M-V on a cluster": 2.11}, {"member": "to *SiH (a chain bond)", "r²SCAN+rVV10": 1.84, "CCSD(T) on a cluster": 2.2, "HSE06-D3(BJ)": 2.05, "rev-vdW-DF2": 1.76, "RPBE": 1.93, "ωB97M-V on a cluster": 2.06}], "agreement": {"margin": 0.03, "all methods but CCSD(T) on a cluster and RPBE and ωB97M-V on a cluster": {"on_each_member's_sign": {"agree": 2, "disagree": 0}, "on_each_pair's_order": {"agree": 1, "disagree": 0}}, "all methods": {"on_each_member's_sign": {"agree": 2, "disagree": 0}, "on_each_pair's_order": {"agree": 1, "disagree": 0}}, "HSE06-D3(BJ) against r²SCAN+rVV10": {"on_each_member's_sign": {"agree": 2, "disagree": 0}, "on_each_pair's_order": {"agree": 1, "disagree": 0}, "mean_difference": 0.165, "mean_absolute_difference_as_percent_of_the_mean_size": 8.6, "mean_absolute_difference_in_changes_between_members_as_percent_of_their_mean_size": 64.3}, "rev-vdW-DF2 against r²SCAN+rVV10": {"on_each_member's_sign": {"agree": 2, "disagree": 0}, "on_each_pair's_order": {"agree": 1, "disagree": 0}, "mean_difference": -0.075, "mean_absolute_difference_as_percent_of_the_mean_size": 3.9, "mean_absolute_difference_in_changes_between_members_as_percent_of_their_mean_size": 7.1}, "CCSD(T) on a cluster against r²SCAN+rVV10": {"on_each_member's_sign": {"agree": 2, "disagree": 0}, "on_each_pair's_order": {"agree": 1, "disagree": 0}, "mean_difference": 0.32, "mean_absolute_difference_as_percent_of_the_mean_size": 16.8, "mean_absolute_difference_in_changes_between_members_as_percent_of_their_mean_size": 57.1}, "RPBE against r²SCAN+rVV10": {"on_each_member's_sign": {"agree": 2, "disagree": 0}, "on_each_pair's_order": {"agree": 1, "disagree": 0}, "mean_difference": 0.07, "mean_absolute_difference_as_percent_of_the_mean_size": 3.7, "mean_absolute_difference_in_changes_between_members_as_percent_of_their_mean_size": 28.6}, "ωB97M-V on a cluster against r²SCAN+rVV10": {"on_each_member's_sign": {"agree": 2, "disagree": 0}, "on_each_pair's_order": {"agree": 1, "disagree": 0}, "mean_difference": 0.175, "mean_absolute_difference_as_percent_of_the_mean_size": 9.2, "mean_absolute_difference_in_changes_between_members_as_percent_of_their_mean_size": 64.3}}}, {"quantity": "the saddle's energy from the gas, in eV", "methods_and_checks": ["Plane-wave PAW DFT on slabs in VASP 6.6.1, with no zero-point terms. A learned potential proposed the structures, r²SCAN+rVV10 converged them, and any other method is a single point on those. Where 17 saddles from the same search were set against experiments, mostly for small molecules on silicon and metals, r²SCAN+rVV10's energy from the gas was off by 0.38 eV on average (70% of their mean size), and too low in 16. Against seven measured activation energies of eliminations from silanes, halodisilanes and germanes in the gas, r²SCAN+rVV10 with zero-point terms was off by 0.18 eV on average (8%), and missed our mark on the changes between like reactions (0.28 eV off, or about 100% of their mean size). On those molecules ωB97M-V (7%) and CCSD(T) (5%) met our marks. The highest step of one atom's removal didn't predict the measured activation energies of eight whole etches of Si and SiO₂, and missed our mark. Three of those, all by halogens or their atoms, had a stage for which no path to a stable product was found, and the other five were off by 0.8 eV on average (about 80%). These checks, and any counts of repeated searches, are from calculations in our DFT code, another code. The quickest 26 of 28 steps that were searched afresh in both codes had the same sort of outcome, though in one a search found only a part of the path. Their r²SCAN+rVV10 barriers and other energies differed by a mean 0.018 eV (under 2%), and by at most 0.05 eV but for two reaction energies (0.13 and 0.28 eV), whose searches probably found different products. The other 2 weren't compared. RPBE has no dispersion term, so can put a state that dispersion binds, as it does a large adsorbed molecule, far too high. The methods' agreement is therefore also counted without it. A value “on a cluster” is a hybrid's on the slab, corrected to the named method on a cluster that is cut from it, and so isn't independent of that hybrid's."], "members": [{"member": "to *Si (a back bond)", "r²SCAN+rVV10": 1.53, "CCSD(T) on a cluster": 1.87, "HSE06-D3(BJ)": 1.67, "rev-vdW-DF2": 1.47, "RPBE": 1.8, "ωB97M-V on a cluster": 1.7}, {"member": "to *SiH (a chain bond)", "r²SCAN+rVV10": 1.39, "CCSD(T) on a cluster": 1.81, "HSE06-D3(BJ)": 1.63, "rev-vdW-DF2": 1.33, "RPBE": 1.71, "ωB97M-V on a cluster": 1.64}], "agreement": {"margin": 0.03, "all methods but CCSD(T) on a cluster and RPBE and ωB97M-V on a cluster": {"on_each_member's_sign": {"agree": 2, "disagree": 0}, "on_each_pair's_order": {"agree": 1, "disagree": 0}}, "all methods": {"on_each_member's_sign": {"agree": 2, "disagree": 0}, "on_each_pair's_order": {"agree": 1, "disagree": 0}}, "HSE06-D3(BJ) against r²SCAN+rVV10": {"on_each_member's_sign": {"agree": 2, "disagree": 0}, "on_each_pair's_order": {"agree": 1, "disagree": 0}, "mean_difference": 0.19, "mean_absolute_difference_as_percent_of_the_mean_size": 13.0, "mean_absolute_difference_in_changes_between_members_as_percent_of_their_mean_size": 71.4}, "rev-vdW-DF2 against r²SCAN+rVV10": {"on_each_member's_sign": {"agree": 2, "disagree": 0}, "on_each_pair's_order": {"agree": 1, "disagree": 0}, "mean_difference": -0.06, "mean_absolute_difference_as_percent_of_the_mean_size": 4.1, "mean_absolute_difference_in_changes_between_members_as_percent_of_their_mean_size": 0.0}, "CCSD(T) on a cluster against r²SCAN+rVV10": {"on_each_member's_sign": {"agree": 2, "disagree": 0}, "on_each_pair's_order": {"agree": 1, "disagree": 0}, "mean_difference": 0.38, "mean_absolute_difference_as_percent_of_the_mean_size": 26.0, "mean_absolute_difference_in_changes_between_members_as_percent_of_their_mean_size": 57.1}, "RPBE against r²SCAN+rVV10": {"on_each_member's_sign": {"agree": 2, "disagree": 0}, "on_each_pair's_order": {"agree": 1, "disagree": 0}, "mean_difference": 0.295, "mean_absolute_difference_as_percent_of_the_mean_size": 20.2, "mean_absolute_difference_in_changes_between_members_as_percent_of_their_mean_size": 35.7}, "ωB97M-V on a cluster against r²SCAN+rVV10": {"on_each_member's_sign": {"agree": 2, "disagree": 0}, "on_each_pair's_order": {"agree": 1, "disagree": 0}, "mean_difference": 0.21, "mean_absolute_difference_as_percent_of_the_mean_size": 14.4, "mean_absolute_difference_in_changes_between_members_as_percent_of_their_mean_size": 57.1}}}, {"quantity": "the adsorption energy, in eV", "methods_and_checks": ["Plane-wave PAW DFT on slabs in VASP 6.6.1, with no zero-point terms. A learned potential proposed the structures, r²SCAN+rVV10 converged them, and any other method is a single point on those. Where 17 saddles from the same search were set against experiments, mostly for small molecules on silicon and metals, r²SCAN+rVV10's energy from the gas was off by 0.38 eV on average (70% of their mean size), and too low in 16. Against seven measured activation energies of eliminations from silanes, halodisilanes and germanes in the gas, r²SCAN+rVV10 with zero-point terms was off by 0.18 eV on average (8%), and missed our mark on the changes between like reactions (0.28 eV off, or about 100% of their mean size). On those molecules ωB97M-V (7%) and CCSD(T) (5%) met our marks. The highest step of one atom's removal didn't predict the measured activation energies of eight whole etches of Si and SiO₂, and missed our mark. Three of those, all by halogens or their atoms, had a stage for which no path to a stable product was found, and the other five were off by 0.8 eV on average (about 80%). These checks, and any counts of repeated searches, are from calculations in our DFT code, another code. The quickest 26 of 28 steps that were searched afresh in both codes had the same sort of outcome, though in one a search found only a part of the path. Their r²SCAN+rVV10 barriers and other energies differed by a mean 0.018 eV (under 2%), and by at most 0.05 eV but for two reaction energies (0.13 and 0.28 eV), whose searches probably found different products. The other 2 weren't compared. RPBE has no dispersion term, so can put a state that dispersion binds, as it does a large adsorbed molecule, far too high. The methods' agreement is therefore also counted without it. A value “on a cluster” is a hybrid's on the slab, corrected to the named method on a cluster that is cut from it, and so isn't independent of that hybrid's."], "members": [{"member": "to *Si (a back bond)", "r²SCAN+rVV10": -0.45, "CCSD(T) on a cluster": -0.39, "HSE06-D3(BJ)": -0.43, "rev-vdW-DF2": -0.43, "RPBE": -0.23, "ωB97M-V on a cluster": -0.41}, {"member": "to *SiH (a chain bond)", "r²SCAN+rVV10": -0.45, "CCSD(T) on a cluster": -0.39, "HSE06-D3(BJ)": -0.43, "rev-vdW-DF2": -0.43, "RPBE": -0.22, "ωB97M-V on a cluster": -0.42}], "agreement": {"margin": 0.03, "all methods but CCSD(T) on a cluster and RPBE and ωB97M-V on a cluster": {"on_each_member's_sign": {"agree": 2, "disagree": 0}, "on_each_pair's_order": {"agree": 0, "disagree": 0, "too_close_to_tell": 1}}, "all methods": {"on_each_member's_sign": {"agree": 2, "disagree": 0}, "on_each_pair's_order": {"agree": 0, "disagree": 0, "too_close_to_tell": 1}}, "HSE06-D3(BJ) against r²SCAN+rVV10": {"on_each_member's_sign": {"agree": 2, "disagree": 0}, "on_each_pair's_order": {"agree": 0, "disagree": 0, "too_close_to_tell": 1}, "mean_difference": 0.02, "mean_absolute_difference_as_percent_of_the_mean_size": 4.4, "mean_absolute_difference_in_changes_between_members_as_percent_of_their_mean_size": null}, "rev-vdW-DF2 against r²SCAN+rVV10": {"on_each_member's_sign": {"agree": 2, "disagree": 0}, "on_each_pair's_order": {"agree": 0, "disagree": 0, "too_close_to_tell": 1}, "mean_difference": 0.02, "mean_absolute_difference_as_percent_of_the_mean_size": 4.4, "mean_absolute_difference_in_changes_between_members_as_percent_of_their_mean_size": null}, "CCSD(T) on a cluster against r²SCAN+rVV10": {"on_each_member's_sign": {"agree": 2, "disagree": 0}, "on_each_pair's_order": {"agree": 0, "disagree": 0, "too_close_to_tell": 1}, "mean_difference": 0.06, "mean_absolute_difference_as_percent_of_the_mean_size": 13.3, "mean_absolute_difference_in_changes_between_members_as_percent_of_their_mean_size": null}, "RPBE against r²SCAN+rVV10": {"on_each_member's_sign": {"agree": 2, "disagree": 0}, "on_each_pair's_order": {"agree": 0, "disagree": 0, "too_close_to_tell": 1}, "mean_difference": 0.225, "mean_absolute_difference_as_percent_of_the_mean_size": 50.0, "mean_absolute_difference_in_changes_between_members_as_percent_of_their_mean_size": null}, "ωB97M-V on a cluster against r²SCAN+rVV10": {"on_each_member's_sign": {"agree": 2, "disagree": 0}, "on_each_pair's_order": {"agree": 0, "disagree": 0, "too_close_to_tell": 1}, "mean_difference": 0.035, "mean_absolute_difference_as_percent_of_the_mean_size": 7.8, "mean_absolute_difference_in_changes_between_members_as_percent_of_their_mean_size": null}}}, {"quantity": "the reaction energy, in eV", "methods_and_checks": ["Plane-wave PAW DFT on slabs in VASP 6.6.1, with no zero-point terms. A learned potential proposed the structures, r²SCAN+rVV10 converged them, and any other method is a single point on those. Where 17 saddles from the same search were set against experiments, mostly for small molecules on silicon and metals, r²SCAN+rVV10's energy from the gas was off by 0.38 eV on average (70% of their mean size), and too low in 16. Against seven measured activation energies of eliminations from silanes, halodisilanes and germanes in the gas, r²SCAN+rVV10 with zero-point terms was off by 0.18 eV on average (8%), and missed our mark on the changes between like reactions (0.28 eV off, or about 100% of their mean size). On those molecules ωB97M-V (7%) and CCSD(T) (5%) met our marks. The highest step of one atom's removal didn't predict the measured activation energies of eight whole etches of Si and SiO₂, and missed our mark. Three of those, all by halogens or their atoms, had a stage for which no path to a stable product was found, and the other five were off by 0.8 eV on average (about 80%). These checks, and any counts of repeated searches, are from calculations in our DFT code, another code. The quickest 26 of 28 steps that were searched afresh in both codes had the same sort of outcome, though in one a search found only a part of the path. Their r²SCAN+rVV10 barriers and other energies differed by a mean 0.018 eV (under 2%), and by at most 0.05 eV but for two reaction energies (0.13 and 0.28 eV), whose searches probably found different products. The other 2 weren't compared. RPBE has no dispersion term, so can put a state that dispersion binds, as it does a large adsorbed molecule, far too high. The methods' agreement is therefore also counted without it. A value “on a cluster” is a hybrid's on the slab, corrected to the named method on a cluster that is cut from it, and so isn't independent of that hybrid's."], "members": [{"member": "to *Si (a back bond)", "r²SCAN+rVV10": -0.96, "CCSD(T) on a cluster": -0.89, "HSE06-D3(BJ)": -0.73, "rev-vdW-DF2": -0.85, "RPBE": -0.65, "ωB97M-V on a cluster": -0.97}, {"member": "to *SiH (a chain bond)", "note": "It's to the lowest product found. The path's own is -0.27 eV in r²SCAN+rVV10. ", "r²SCAN+rVV10": -0.43, "HSE06-D3(BJ)": -0.25, "rev-vdW-DF2": -0.3, "RPBE": 0.23}], "agreement": {"margin": 0.03, "all methods but CCSD(T) on a cluster and RPBE and ωB97M-V on a cluster": {"on_each_member's_sign": {"agree": 2, "disagree": 0}, "on_each_pair's_order": {"agree": 1, "disagree": 0}}, "all methods": {"on_each_member's_sign": {"agree": 1, "disagree": 1}, "on_each_pair's_order": {"agree": 1, "disagree": 0}}, "HSE06-D3(BJ) against r²SCAN+rVV10": {"on_each_member's_sign": {"agree": 2, "disagree": 0}, "on_each_pair's_order": {"agree": 1, "disagree": 0}, "mean_difference": 0.205, "mean_absolute_difference_as_percent_of_the_mean_size": 29.5, "mean_absolute_difference_in_changes_between_members_as_percent_of_their_mean_size": 9.4}, "rev-vdW-DF2 against r²SCAN+rVV10": {"on_each_member's_sign": {"agree": 2, "disagree": 0}, "on_each_pair's_order": {"agree": 1, "disagree": 0}, "mean_difference": 0.12, "mean_absolute_difference_as_percent_of_the_mean_size": 17.3, "mean_absolute_difference_in_changes_between_members_as_percent_of_their_mean_size": 3.8}, "RPBE against r²SCAN+rVV10": {"on_each_member's_sign": {"agree": 1, "disagree": 1}, "on_each_pair's_order": {"agree": 1, "disagree": 0}, "mean_difference": 0.485, "mean_absolute_difference_as_percent_of_the_mean_size": 69.8, "mean_absolute_difference_in_changes_between_members_as_percent_of_their_mean_size": 66.0}}}]}